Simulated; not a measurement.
{"formula": "AlPSe4", "space_group": "C2/c", "property": "band gap under pressure", "method": {"name": "r²SCAN+rVV10, from cells of slightly less and more volume with the shape and atoms relaxed, at 0 K", "program": "dft", "known_error": "In our tests of r²SCAN on nine mostly stiff crystals without moments, the gap's dE/d ln V was on average 1.0 eV from the measured one and its dE/dP 7 meV per GPa, though a soft crystal's error per GPa can be many times that."}, "notes": ["Its molecules, chains or layers are only weakly bound to one another, so the modulus, and any slope per GPa, is rough.", "The remaining notes are on the crystal's structure and ground state.", "The gap in r²SCAN+rVV10 is typically 20 to 30% too narrow, by our tests."], "caution": "The crystal's structure or ground state is in some doubt; see the notes after the results.", "values": {"gap_slope_with_pressure_meV_per_GPa": -189, "gap_slope_with_log_volume_eV": 2.26, "least_direct_gap_slope_with_log_volume_eV": 1.01, "hydrostatic_bulk_modulus_GPa": 12.0}, "structure": {"cell": {"a": 11.157, "b": 5.969, "c": 11.223, "beta": 115.99}, "sites": [["Al", "4e", 0, 0.0608, 0.25], ["P", "4e", 0, 0.5603, 0.25], ["Se", "8f", 0.046, 0.2113, 0.9211], ["Se", "8f", 0.1722, 0.3333, 0.2953]], "relaxed_in": "r²SCAN+rVV10", "starting_structure": "a calculated one from the Open Quantum Materials Database"}, "ground_state": {"method": "r²SCAN+rVV10", "program": "dft", "energy_above_hull_meV_per_atom": 18, "band_gap_eV": 1.64, "magnetic_order": "none"}, "notes_on_the_results": {"notes": ["With 2% less and more volume (steps of 0.02 in ln V), and the shape and atoms relaxed, the pressure changes by +0.26 and −0.22 GPa, which is a bulk modulus of 12.0 GPa. Each 1% of volume changes a by 0.41%, b by 0.10% and c by 0.51%, and the angles too.", "The r²SCAN+rVV10 gap changes by −45 meV when squeezed and by +46 meV when stretched, so dE/d ln V is 2.26 eV and dE/dP is −188.7 meV per GPa.", "The least direct gap changes by −22 meV when squeezed and by +18 meV when stretched, so its dE/d ln V is 1.01 eV and its dE/dP is −84.0 meV per GPa.", "The remaining notes are on the crystal's structure and ground state.", "The crystal's relaxation began in space group P-1 with 12 atoms in the primitive cell, and ended within 0.03 Å of the higher symmetry of space group C2/c.", "The crystal lies 18 meV per atom above another structure of this formula, one built by analogy with a form of AlPS₄, in space group P-42c."]}, "run_times": {"this_property": ["r²SCAN+rVV10 relaxation in a fixed cell, 11 runs (12 atoms, 140 k-points): from 17 s (1 step) to 54 s (5 steps) on 16 vCPUs, summing to 6.4 min.", "r²SCAN+rVV10 single point with band energies, 3 runs (12 atoms, 32 k-points): from 10 s (bands at 64 k-points) to 14 s (bands at 96 k-points) on 16 vCPUs (AMD EPYC), summing to 35 s.", "Together these used 1.9 vCPU-hours."]}}